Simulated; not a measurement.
{"formula": "CuGaTe2", "space_group": "I-42d", "property": "a U for most anions' p and metals' d shells, and the gap", "method": {"name": "ACBN0, starting from the crystal as relaxed in r²SCAN+rVV10", "program": "Octopus 16.4; Quantum ESPRESSO 7.5", "run_in": "PBEsol+U by ACBN0", "as_run": ["Octopus calculated a U, less its J, for each shell below, from its own orbitals and occupations by ACBN0, self-consistently in PBEsol, without spin or spin–orbit coupling and with no atom moved."], "by_quantity": ["band gap: PBEsol with ACBN0's U's"], "in_general": "ACBN0 gives most anions' p shells and most metals' filled or filling d shells a U, from their Hartree–Fock energy, self-consistently in PBEsol without spin–orbit coupling. Its orbitals aren't orthogonalised, which can change gaps by 1 eV. A magnet starts from its ground state's order, and its orbitals' states aren't searched. On 67 crystals, four magnetic, our tests missed measured gaps by 0.5 eV on average, and by up to 2.4. Octopus calculates the U's and the bands, and Quantum ESPRESSO checks the gap with the same U's. Our own scripts read the gaps from them."}, "notes": ["Octopus calculated a U, less its J, for each shell below, from its own orbitals and occupations by ACBN0, self-consistently in PBEsol, without spin or spin–orbit coupling and with no atom moved.", "Hubbard U: Cu 3d 8.30, Ga 3d 19.92 and Te 5p 1.90 eV. No other shell gets one. A state counts towards a U by its share on that shell, so the U is smaller, often by half, where the shell's band mixes with another.", "The band edges were sought on the k-mesh, and at the ground state's own edges and nearest valleys."], "values": {"band_gap_by_ACBN0_in_eV": 0.88, "mean_U_of_the_most_electronegative_anion's_p_shell_by_ACBN0_in_eV": 1.9}, "structure": {"cell": {"a": 6.002, "c": 11.954}, "sites": [["Cu", "4a", 0, 0, 0], ["Ga", "4b", 0, 0, 0.5], ["Te", "8d", 0.2382, 0.25, 0.125]], "relaxed_in": "r²SCAN+rVV10", "starting_structure": "a calculated one from the Materials Project"}, "notes_on_the_results": {"notes": ["Band gap: those U's give 0.88 eV (Quantum ESPRESSO, which checks it, gives 0.90 eV). It is direct. In plain PBEsol, on the same structure, the gap is 0.31 eV."]}, "run_times": {"this_calculation": ["Octopus, PBEsol ACBN0 self-consistent DFT+U ground state with a second run without U (8 atoms, 32 k-points, 44×36×44 real-space grid): 18 min on 16 vCPUs (AMD EPYC)."]}}